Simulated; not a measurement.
{"formula": "Pt5Sb2", "space_group": "C2/c", "property": "Mössbauer parameters", "of": {"nucleus": "121Sb"}, "method": {"name": "r²SCAN", "program": "dft", "known_error": "In our tests its isomer shifts missed 16 measured ones by 0.5 mm/s on average, and its quadrupole couplings missed 83 measured ones of various elements, three of them Sb's, by 10% in the median."}, "notes": ["The parameters are for atoms at rest. Velocities are for the γ ray of 37.13 keV. The coupling is eQVzz, for the ground level's tabulated quadrupole moment Q of −543 mb (Stone, IAEA, INDC(NDS)-0833, 2021).", "The isomer shift is against InSb, from the density at the nucleus by a straight line that is fitted to the measured shifts of 16 sites. In our tests that line put InSb itself at +0.47 mm/s, and not at zero. How well it ranks similar crystals hasn't been tested.", "Spin–orbit coupling is left out, which can move the gradients at and beside Pt and Sb. In our tests it moved some heavy elements' by next to nothing, and Bi's in Bi₂Se₃ by over half."], "values": {"sites": {"Sb": {"isomer_shift_mm_per_s": 1.17, "quadrupole_coupling_mm_per_s": 3.07, "Vzz_1e21_V_per_m2": -7.0, "asymmetry": 0.27, "Vzz_axis": "at 13° to its shortest bond (to Pt)"}}}, "structure": {"cell": {"a": 11.796, "b": 6.125, "c": 7.412, "beta": 104.02}, "sites": [["Pt", "4e", 0, 0.1172, 0.25], ["Pt", "8f", 0.1158, 0.2086, 0.6104], ["Pt", "8f", 0.1243, 0.2236, 0.9814], ["Sb", "8f", 0.167, 0.4201, 0.3156]], "relaxed_in": "r²SCAN", "starting_structure": "a guess, made by putting other elements into another crystal's structure, and relaxing or resizing it with learned potentials"}, "ground_state": {"method": "r²SCAN", "program": "dft", "energy_above_hull_meV_per_atom": 11, "magnetic_order": "none"}, "notes_on_the_results": {"notes": ["By Löwdin's projections, Sb's valence shell holds 1.65 s and 3.20 p electrons, of which the p orbital along the axis of Vzz holds 1.09 electrons, and the two across it 1.05 each on average. These counts move charge from anions to cations, so they compare only between sites with like neighbours, and to about 0.03 electron. In our tests an imbalance of under 0.2 electron followed the gradient poorly. In a few test crystals an s electron was worth about −19 mm/s of shift, and a p electron +1.", "The remaining notes are on the crystal's structure and ground state.", "The crystal lies 11 meV per atom above another structure of this formula, one built by analogy with a form of Pt₅Ge₂, in space group Cmcm."]}, "run_times": {"this_property": ["r²SCAN single point with electric field gradients, 2 runs (14 atoms): 36 s (384 k-points) and 57 s (810 k-points) on 16 vCPUs (Intel Xeon).", "r²SCAN single point (14 atoms, 384 k-points): 41 s on 16 vCPUs (Intel Xeon).", "Together these used 36 vCPU-minutes."]}}